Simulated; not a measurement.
{"formula": "Sr2InRhO6", "space_group": "Fm-3m", "property": "magnetic ground state among collinear orders", "method": {"name": "r²SCAN", "program": "dft", "known_error": "On oxides and halides that come out as metals without a U in our tests, it told rightly whether a magnet has a net moment or is an antiferromagnet in 25 of 44, and gave moments to 32 of 38 that have no magnetic order. Its competing phases and elements may have used any of our builds. Put on one zero, their energies agreed within 0.13 meV per atom in nine of ten, but about one magnetic run in fifty ended in another state."}, "notes": ["The moments are spins alone, and a site's is that within a sphere whose radius is about 0.4 of its atom's shortest bond. That holds only a third to three quarters of a 4d or 5d ion's spin.", "Without a U, r²SCAN can turn an insulating oxide or halide with moments into a metal.", "r²SCAN can give a metal moments that are too large, or that the real one lacks, and can choose the wrong order."], "caution": "Some of these results are doubtful; see the notes after them.", "structure": {"cell": {"a": 8.062}, "sites": [["Sr", "8c", 0.25, 0.25, 0.25], ["In", "4a", 0, 0, 0], ["Rh", "4b", 0.5, 0.5, 0.5], ["O", "24e", 0.2598, 0, 0]], "relaxed_in": "r²SCAN", "starting_structure": "a calculated one from the Alexandria database"}, "values": {"magnetic_order": "ferromagnetic", "kind_of_order_is_decided_in_this_method": true, "net_moment_μB_per_formula_unit": 2.0, "magnetisation_T": 0.18, "site_moments_μB": {"Rh": 0.92, "O": 0.13}, "spin_polarisation_at_fermi_level_percent": -100, "whole_band_gap_of_the_insulating_spin_eV": 1.39, "list_of_orders": [{"order": "parallel spins", "energy_meV_per_magnetic_atom": 0}, {"order": "spins opposed in 1/4 of the Rh–Rh pairs at 5.70 Å", "energy_meV_per_magnetic_atom": 7.0}, {"order": "spins opposed in half of the Rh–Rh pairs at 5.70 Å", "energy_meV_per_magnetic_atom": 14.1}, {"order": "spins opposed in 2/3 of the Rh–Rh pairs at 5.70 Å", "energy_meV_per_magnetic_atom": 49}]}, "ground_state": {"method": "r²SCAN", "program": "dft", "energy_above_hull_meV_per_atom": 37}, "notes_on_the_results": {"notes": ["By their coarse meshes of k-points, the list's energies can be several meV off.", "The polarisation is averaged over about 0.1 eV, and is negative since it favours the minority spin.", "This is the lowest state found from nine collinear starts. The list's distances and energies, per Rh, are from rougher runs with fewer k-points, on the structure relaxed from parallel spins. With the two compared states relaxed and with the full k-points, the best other state of short period (spins opposed in half of the pairs at 5.70 Å) lies 10.5 meV per Rh higher. An order that turns over less often, as with two layers up and two down, or unevenly, as with one spin in four, lies closer to parallel spins, at +9.7 meV per Rh with the full k-points, but isn't counted as the best other state. The list leaves out the state without moments, which lies at +253.", "The Rh ions lie on a symmetry axis and, by a rough count from the net moment, may have their d level partly filled. Uniform strains that split it led to no clearly lower state, but no run started from a Jahn–Teller distortion that alternates from ion to ion. So r²SCAN could have missed a gap that needs such a distortion, or an order of the orbitals or charges.", "It is a half-metal, with its gap in the majority spin.", "The ground state leaves out spin–orbit coupling, which is strong on Rh, and can change or remove the moments, and with them the order and any gap."]}}